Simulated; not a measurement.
{"formula": "Ba2YCu5S6", "space_group": "C2/m", "property": "Seebeck coefficient against doping and temperature", "of": {"carriers": "holes"}, "method": {"name": "Boltzmann equation at a constant relaxation time, on HSE06's bands with spin–orbit coupling, as our own script fitted them to its levels and r²SCAN's", "program": "The DFT code and BoltzTraP2 26.3.1", "known_error": "In our only tests with gaps over 1 eV in r²SCAN, on three oxides and TiCoSb, whose gaps reach 2.2 eV, it fell short of all 14 measured coefficients, typically by a third. Our checks add no k-points between the lines that a note describes, so a value can occasionally be off by several times what they show, above all where many bands cross near an edge, as in a supercell."}, "notes": ["Each mass is that of one parabolic band with as many holes and the same conductivity or Seebeck coefficient.", "The values without an axis are for grains of all orientations side by side. In so low a symmetry the axes are the conductivity's principal ones, which are found anew at each doping and temperature.", "While one sign of carrier conducts, the coefficient depends on how the relaxation time changes with energy, and not on its length. The second set of values has scattering in proportion to the density of states, which in doped crystals missed measurements by more, nearly always falling short, and sometimes had the wrong sign.", "Doping only moves the Fermi level in the static crystal's bands, which is crude at 10²¹ per cm³. Phonon drag and polarons are left out, and whether the crystal can be so doped or so heated isn't calculated.", "The remaining notes are on the crystal's structure and ground state.", "r²SCAN puts Cu's and Ag's filled d levels too high, so such a compound's gap is typically 0.6 to 1.1 eV too narrow, and can close."], "structure": {"cell": {"a": 13.781, "b": 4.022, "c": 10.189, "beta": 91.82}, "sites": [["Ba", "4i", 0.2597, 0, 0.7712], ["Y", "2a", 0, 0, 0], ["Cu", "2d", 0, 0.5, 0.5], ["Cu", "4i", 0.114, 0, 0.4717], ["Cu", "4i", 0.4697, 0, 0.2486], ["S", "4i", 0.0633, 0, 0.2559], ["S", "4i", 0.3498, 0, 0.427], ["S", "4i", 0.3708, 0, 0.0586]], "relaxed_in": "r²SCAN", "starting_structure": "a guess, made by putting other elements into another crystal's structure, and relaxing or resizing it with learned potentials"}, "values": {"net_doping_per_cm3": [1e+18, 1e+19, 1e+20, 1e+21], "seebeck_coefficient_microvolt_per_K": {"300 K": [498, 303, 137, 51], "600 K": [617, 420, 235, 96], "900 K": [688, 490, 298, 134]}, "seebeck_coefficient_with_scattering_by_density_of_states_microvolt_per_K": {"300 K": [434, 239, 70, 16], "600 K": [530, 333, 147, 33], "900 K": [596, 398, 206, 57]}, "seebeck_coefficient_by_axis_microvolt_per_K": {"best conducting": {"300 K": [492, 297, 129, 55], "600 K": [610, 413, 228, 100], "900 K": [686, 489, 297, 139]}, "second": {"300 K": [511, 317, 154, 44], "600 K": [631, 434, 246, 91], "900 K": [693, 495, 301, 128]}, "third": {"300 K": [503, 309, 144, 51], "600 K": [623, 426, 239, 88], "900 K": [685, 488, 294, 119]}}, "conductivity_over_relaxation_time_1e18_per_ohm_m_s": {"300 K": [0.032, 0.32, 2.8, 18], "600 K": [0.025, 0.25, 2.3, 17], "900 K": [0.02, 0.2, 1.9, 15]}, "conductivity_over_relaxation_time_by_axis_1e18_per_ohm_m_s": {"best conducting": {"300 K": [0.063, 0.62, 5.4, 31], "600 K": [0.046, 0.46, 4.2, 29], "900 K": [0.036, 0.36, 3.4, 27]}, "second": {"300 K": [0.022, 0.22, 2.1, 16], "600 K": [0.02, 0.2, 1.9, 15], "900 K": [0.016, 0.16, 1.6, 13]}, "third": {"300 K": [0.011, 0.11, 1.0, 7.3], "600 K": [0.0092, 0.091, 0.87, 6.5], "900 K": [0.0074, 0.073, 0.71, 5.5]}}, "undoped_seebeck_coefficient_microvolt_per_K": {"900 K": -370}, "undoped_seebeck_coefficient_with_scattering_by_density_of_states_microvolt_per_K": {"900 K": -700}, "undoped_seebeck_coefficient_by_axis_microvolt_per_K": {"best conducting": {"900 K": -434}, "second": {"900 K": -734}, "third": {"900 K": 932}}, "undoped_conductivity_over_relaxation_time_1e18_per_ohm_m_s": {"900 K": 8.1e-05}, "undoped_conductivity_over_relaxation_time_by_axis_1e18_per_ohm_m_s": {"best conducting": {"900 K": 0.00016}, "second": {"900 K": 6e-05}, "third": {"900 K": 2.4e-05}}, "undoped_carriers_of_each_sign_per_cm3": {"900 K": 1400000000000000.0}, "fermi_level_below_the_valence_band_top_eV": {"300 K": [-0.08, -0.02, 0.06, 0.22], "600 K": [-0.24, -0.12, 0.01, 0.2], "900 K": [-0.42, -0.24, -0.06, 0.17]}, "conductivity_mass_in_electron_masses": {"300 K": [0.88, 0.89, 0.99, 1.5], "600 K": [1.1, 1.1, 1.2, 1.7], "900 K": [1.4, 1.4, 1.5, 1.9]}, "seebeck_mass_in_electron_masses": {"300 K": [1.0, 1.0, 1.2, 1.7], "600 K": [1.3, 1.3, 1.4, 1.7], "900 K": [1.5, 1.5, 1.5, 1.7]}, "highest_power_factor_over_relaxation_time_1e10_W_per_m_K2_s": {"300 K": 5.9, "600 K": 17, "900 K": 27}, "doping_at_that_power_factor_per_cm3": {"300 K": 4e+20, "600 K": 5e+20, "900 K": 7e+20}, "seebeck_coefficient_at_that_power_factor_microvolt_per_K": {"300 K": 83, "600 K": 134, "900 K": 153}, "with_a_coefficient_of_at_least_100_microvolt_per_K": {"highest_power_factor_over_relaxation_time_1e10_W_per_m_K2_s": {"300 K": 5.7}, "doping_at_that_power_factor_per_cm3": {"300 K": 2e+20}, "seebeck_coefficient_at_that_power_factor_microvolt_per_K": {"300 K": 100}}, "gap_of_these_bands_eV": 1.83}, "ground_state": {"method": "r²SCAN", "program": "dft", "energy_above_hull_meV_per_atom": 5, "magnetic_order": "none"}, "notes_on_the_results": {"notes": ["The bands are r²SCAN's, corrected by a fit to HSE06's own levels at 36 k-points. Near the edges the fit misses a point that is left out of it by about 7 meV, on average.", "The bands have a gap of 1.83 eV, against a gap of 1.09 eV in r²SCAN with spin–orbit coupling.", "Within 0.3 eV of their top, the valence bands have maxima at Γ (one valley) and at Γ (one valley, 0.11 eV lower).", "The sums count the calculated bands' states within 1.2 eV of the band edges, with BoltzTraP2's limit on the Fermi function's argument (fd._FD_XMAX) set to 60. For the second set, our script finds the mean squared velocity at each energy in bins of 0.005 meV, on up to eight randomly shifted k-meshes.", "BoltzTraP2 interpolated the bands from 729 k-points that symmetry leaves distinct, and misses further points near the edges by about 1 meV. The crystal's lattice planes lie up to 10.2 Å apart, so each k-point near a band edge was put on a line of 12 across the zone, at right angles to those planes. As a check, the sums were repeated with lines of half as many, and with a Fourier series that is smoother from one line to the next, each time with other random shifts. That changes the given tables of Seebeck coefficients and conductivities by 1% or less, with a coefficient's size taken as at least 86 μV/K and at most 500.", "The undoped values hang on the gap, and the coefficient above all on the assumption that electrons and holes have the same relaxation time. At 900 K they hold only for a perfect crystal, since a real one's defects can outnumber so few carriers. At 300 and 600 K so few carriers cross the gap that they aren't given.", "The highest power factor is sought among the dopings of 10¹⁷ to 10²¹ per cm³ that give the coefficient the carriers' own sign, and leave the Fermi level within 0.5 eV of the gap. At 300 K its coefficient is under 100 μV/K in size, so the carriers' own conduction of heat would leave a poor thermoelectric."]}, "run_times": {"this_property": ["r²SCAN+SOC single point with band energies, 6 runs (14 atoms, 40 k-points): from 12 s (bands at 6 k-points) to 53 s (bands at 78 k-points) on 16 vCPUs, summing to 2.8 min.", "Gaussian-process model of a hybrid's correction to the bands, 3 runs: 2 to 3 s each on 4 vCPUs (AMD EPYC), summing to 8 s.", "HSE06+SOC single point with band energies, 3 runs (14 atoms, 15 k-points, light settings): from 58 s to 3.0 min (both of those: bands at 9 k-points) on 16 vCPUs, summing to 5.1 min.", "r²SCAN+SOC single point with band energies, 5 runs (14 atoms, 40 k-points, bands at 79 k-points): 32 s to 3.4 min each on 16 vCPUs (Intel Xeon), summing to 7.4 min.", "BoltzTraP2, band interpolation and Boltzmann transport, 3 runs (14 atoms, 11 bands): from 10 s (489 irreducible k-points) to 12 s (729 irreducible k-points) on 4 vCPUs (AMD EPYC), summing to 32 s.", "BoltzTraP2, band interpolation and search for valleys (14 atoms, 11 bands, 340 irreducible k-points): 3 s on 4 vCPUs (AMD EPYC).", "Together these used 4.1 vCPU-hours."]}}